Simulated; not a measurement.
{"formula": "Na2LiUCl6", "space_group": "R3", "property": "magnetic ordering temperature, exchange couplings and magnons", "method": {"name": "r²SCAN+U (U = 1 eV on uranium) fit to collinear orders' energies, with a classical Monte Carlo", "program": "The DFT code and UppASD 6.0.2", "known_error": "Our tests had too few crystals with such spins to give its error."}, "notes": ["These values belong to the calculated collinear order, which may well not be the real one, and another order would have others.", "The couplings are from the energies of collinear orders, with the relaxed crystal held. 10 runs were made, in cells of up to 40 atoms. The k-meshes have 12 to 25 points.", "The Curie–Weiss temperature is much rougher than an ordering temperature, and can have the wrong sign where couplings compete.", "With the same couplings, quantum spins S would have mean-field and Curie–Weiss temperatures (S + 1)/S times as large as these classical ones.", "With a U the couplings and magnons may still be too strong. Classical spins order too low, which can hide that in the temperature.", "The remaining notes are on the crystal's structure and ground state.", "The ground state's moments on uranium are the spins alone, without the orbital moments that spin–orbit coupling brings. The real moments on uranium, and their order, may be quite different, or they may vanish.", "In our tests on UO₂, CeO₂ and CeF₃, the gap in r²SCAN+U was about 1 to 3 eV too narrow (against the measured gaps in Chen and Kaltsoyannis, J. Phys. Chem. C 126, 11426, 2022; Lukens et al., Chemical Science, 2023; and Itoh et al., Journal of Luminescence, 2009).", "With spin–orbit coupling a gap in r²SCAN+U is usually too narrow, so it needn't be nearer the real one than the gap without.", "r²SCAN+U can choose the wrong magnetic order, or give one to a crystal that really has none."], "caution": "Some of these results are doubtful; see the notes after them.", "structure": {"cell": {"a": 6.923, "c": 18.598}, "sites": [["Na", "3a", 0, 0, 0], ["Na", "3a", 0, 0, 0.4981], ["Li", "3a", 0, 0, 0.2031], ["U", "3a", 0, 0, 0.6984], ["Cl", "9b", 0.0343, 0.691, 0.2695], ["Cl", "9b", 0.0425, 0.3625, 0.7732]], "relaxed_in": "r²SCAN+U (U = 1 eV on uranium)", "starting_structure": "a calculated one from the Alexandria database"}, "values": {"curie_temperature_K": null}, "ground_state": {"method": "r²SCAN+U", "program": "dft", "energy_above_hull_meV_per_atom": 49, "magnetic_order": "ferromagnetic", "kind_of_order_is_decided_in_this_method": false}, "notes_on_the_results": {"notes": ["Because of the f moments of U, none of the figures below is given as a value.", "They are fitted to E = −Σ J e·e over pairs of unit vectors, so a positive J favours parallel spins. There are 2 couplings, out to 7.4 Å, which take in those of longer bonds. The fit misses the energies by 0.00 meV per spin, where those energies span 0.08 meV per spin. The spins are U 3.0 μB, by the orders' net moments. Spin–orbit coupling is left out, and the functional describes the f moments of U badly, so what follows may be far from the truth.", "The chief couplings in meV, each with the first atom's number of such neighbours: U–U +0.01 (6 at 6.92 Å), +0.01 (6 at 7.38 Å).", "All of one atom's couplings add up to: U +0.13 meV.", "In the model this order is stable against every small turn, so no spiral, canting or other order lies lower.", "In a classical Monte Carlo (UppASD) it orders at 0.39 K, against 0.49 K in mean field. The Curie–Weiss temperature is +0.49 K for these classical spins.", "Magnons, by UppASD's linear spin-wave theory without anisotropy: their band is 0.11 meV wide, and the stiffness D of ħω = Dq² is 0.72 meV Å². That is an exchange stiffness A of 0.00 pJ/m.", "The remaining notes are on the crystal's structure and ground state.", "The magnetic order is undecided, since the lowest states are too close to rank with confidence."]}, "run_times": {"this_property": ["r²SCAN+U single point, 8 runs (spin-polarised): from 22 s (20 atoms, 18 k-points) to 2.0 min (40 atoms, 12 k-points) on 16 vCPUs (Intel Xeon), summing to 9.2 min.", "r²SCAN+U single point, 2 runs (20 atoms, 25 k-points, spin-polarised): 48 to 73 s each on 4 vCPUs (Intel Xeon).", "UppASD, classical Heisenberg Monte Carlo temperature scan with the model's ground state and spin waves (1 spin and 6 couplings per cell, supercells of some thousands of spins): 16 s on 16 vCPUs (Intel Xeon).", "Together these used 2.7 vCPU-hours."]}}